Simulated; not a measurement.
{"formula": "Zr2Ni2Sn", "space_group": "Cmmm", "property": "orbital make-up of the electronic states", "method": {"name": "r²SCAN, with Löwdin's projections of the states", "program": "our DFT code", "known_error": "In our tests on 61 crystals, our DFT code and VASP agreed within 0.05 eV on a centre and 1 point on a share nine times in ten, but another choice of orbitals often changes a share by 10 to 60% of itself, and typically moves a centre by 0.1 eV, or by 0.3 for an early metal's d and 0.7 for a metal's p."}, "notes": ["Our DFT code projects the states on free atoms' orbitals, made orthogonal by Löwdin's method, and our own script averages over energy, so counts and shares are approximate.", "A shell's centre is the mean energy of the middle 80% of its filled states, over all its element's atoms, and its marks are the means around their 10% and 90% points. Its count includes its share of the bonds, so a formally empty shell has one too.", "Energies are from the Fermi level, and states are counted down to −12 eV, or −17 for Zr 4d, Sn 5s and Sn 5p. A shell may have gaps between its marks, so its centre is a mean and needn't be a level. Weight in a distant band can pull a mark far out, and the centre too.", "Densities of states are of both spins, and are converged to about 5%, except beside narrow peaks and in dips. Those at the Fermi level are averaged over about 0.1 eV, so beside a steep edge they take in its tail.", "The rest of the states lies in shells that aren't named, such as most elements' outer s, or in no orbital, as between the atoms. Most metals' empty p shells aren't projected on, so their neighbours' counts and shares take in part of that weight.", "These states are calculated without spin–orbit coupling, which would split Sn 5p."], "values": {"filled_shells": {"Zr 4d": {"electrons_per_atom": 3.1, "centre_eV": -2.35, "lower_mark_eV": -4.8, "upper_mark_eV": -0.4}, "Ni 3d": {"electrons_per_atom": 8.8, "centre_eV": -2.33, "lower_mark_eV": -3.5, "upper_mark_eV": -1.1}, "Sn 5s": {"electrons_per_atom": 1.4, "centre_eV": -7.95, "lower_mark_eV": -9.5, "upper_mark_eV": -3.5}, "Sn 5p": {"electrons_per_atom": 3.0, "centre_eV": -3.06, "lower_mark_eV": -5.7, "upper_mark_eV": -0.8}}, "states_at_the_fermi_level_per_eV_per_atom": 0.54, "mean_states_per_eV_per_atom_in_ranges_from_the_fermi_level": {"−1.5 to 0 eV": 0.88, "−0.3 to 0 eV": 0.65, "0 to 0.3 eV": 0.54, "0 to 1.5 eV": 0.67}, "shares_at_the_fermi_level_percent": {"Zr 4d": 53, "Ni 3d": 24, "Sn 5p": 10, "Sn 5s": 1, "the rest": 12}, "states_at_the_fermi_level_per_eV_per_atom_of_its_element": {"Zr 4d": 0.71, "Ni 3d": 0.33, "Sn 5s": 0.035, "Sn 5p": 0.26}}, "structure": {"cell": {"a": 4.019, "b": 13.147, "c": 3.32}, "sites": [["Zr", "4i", 0, 0.1418, 0], ["Ni", "4j", 0, 0.3034, 0.5], ["Sn", "2c", 0.5, 0, 0.5]], "relaxed_in": "r²SCAN", "starting_structure": "a calculated one from the Alexandria database"}, "ground_state": {"method": "r²SCAN", "program": "our DFT code", "energy_above_hull_meV_per_atom": 70, "magnetic_order": "none"}, "notes_on_the_results": {"notes": ["Within 1.5 eV of the Fermi level the density of states, per eV and atom and averaged over about 0.1 eV, is highest (1.43) at the lower end of that range. Within 1.5 eV of the Fermi level it is lowest (0.43) at +1.15 eV.", "The remaining notes are on the crystal's structure and ground state.", "Another structure of this formula, one from the Materials Project in space group P4_2/mnm, lies 33 meV per atom below the crystal."]}, "run_times": {"this_property": ["Our DFT code, r²SCAN single point with density of states (5 atoms, 891 k-points, 5,780-point k-mesh for the density of states): 31 s on 16 vCPUs (Intel Xeon)."]}}